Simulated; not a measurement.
{"formula": "Cs3RbPo2", "space_group": "P-4m2", "property": "spin–orbit splittings at the band edges", "method": {"name": "r²SCAN with spin–orbit coupling", "program": "dft", "known_error": "In our tests on 11 semiconductors with no atom heavier than tellurium, r²SCAN's split-off energies were typically 5% under the measured ones (in Carrier and Wei, arXiv:cond-mat/0403409), while its gaps are usually too narrow, and its spin splittings have had only one test against measurement (Sakano et al., arXiv:1205.3005)."}, "notes": ["The bands, and so the gap, were made self-consistent with spin–orbit coupling, with no atom moved.", "Coordinates of k are in the reciprocal axes of the conventional cell.", "The remaining notes are on the crystal's structure and ground state.", "Nearly all the compounds of Po from which the hull is built are copies of like elements' compounds, so a missing competing phase is likelier than usual.", "Without spin–orbit coupling, the gap in r²SCAN+rVV10 of a compound of Pb, Bi or Po can be far wider than the real one, as it is in PbTe and Bi₂Te₃.", "With spin–orbit coupling a gap in r²SCAN+rVV10 is usually too narrow, so it needn't be nearer the real one than the gap without."], "values": {"r²SCAN_gap_without_the_coupling_eV": 1.78, "r²SCAN_gap_with_the_coupling_eV": 1.29, "valence_top_at": "near k = (0.5, 0.49, 0)", "conduction_bottom_at": "Γ", "valence_spin_splitting_meV": 1, "valence_spin_splitting_coefficient_α_eV_Å": "under 0.05", "conduction_spin_splitting_meV": 0, "conduction_spin_splitting_coefficient_α_eV_Å": "under 0.05"}, "structure": {"cell": {"a": 6.33, "c": 8.949}, "sites": [["Cs", "1a", 0, 0, 0], ["Cs", "1b", 0.5, 0.5, 0], ["Cs", "1c", 0.5, 0.5, 0.5], ["Rb", "1d", 0, 0, 0.5], ["Po", "2g", 0, 0.5, 0.2563]], "relaxed_in": "r²SCAN+rVV10", "starting_structure": "a guess, made by putting other elements into another crystal's structure, with its cell estimated from like compounds, by learned potentials and a fit to DFT's volumes"}, "ground_state": {"method": "r²SCAN+rVV10", "program": "dft", "energy_above_hull_meV_per_atom": 36, "magnetic_order": "none"}, "notes_on_the_results": {"notes": ["Without the coupling, the valence edge at M has three levels within 72 meV. With it, the second pair of levels there lies 50 meV lower than the first, and the third 495 meV lower. The closest fit to one threefold level has a split-off energy of 467 meV. That doesn't count as a value, since without the coupling another level lies only 67 meV beyond them, and may be among those pairs.", "Without the coupling, the conduction edge isn't a threefold level that lies clear of the other bands, so it gets no split-off energy.", "Spins at the valence edge: the band's two branches lie 1.0 meV apart. The edge lies 0.010 Å⁻¹ from M, where time reversal makes them meet, and under 1 meV higher than the band there. Near M they have no splitting that is linear in k, or one with a coefficient under 0.05 eV Å. The fit gives about 0.049, which is too small to be resolved here.", "Spins at the conduction edge: the band's two branches lie within 1 meV of each other. Near Γ they have no splitting that is linear in k, or one with a coefficient under 0.05 eV Å."]}, "run_times": {"this_property": ["r²SCAN single point, 2 runs (6 atoms): 9 s (36 k-points) and 16 s (108 k-points) on 4 vCPUs (Intel Xeon).", "r²SCAN single point with band energies, 2 runs (6 atoms, 36 k-points): 19 s (bands at 20 k-points) and 29 s (bands at 42 k-points) on 4 vCPUs (Intel Xeon).", "r²SCAN+SOC single point with band energies (6 atoms, 36 k-points, with a search for the band edges over many further k-points): 4.1 min on 16 vCPUs (Intel Xeon).", "Together these used 70 vCPU-minutes."]}}